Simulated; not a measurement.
{"formula": "Ni2PdF8", "space_group": "C2/m", "property": "magnetic ordering temperature, exchange couplings and magnons", "method": {"name": "r²SCAN+U (U = 2.4 eV on Ni) fit to collinear orders' energies, with a classical Monte Carlo", "program": "The DFT code and UppASD 6.0.2", "known_error": "On oxides and fluorides with a U it was mostly too low, and came within a quarter of the measured ordering temperature for 7 of 9 in our first test but only 1 of 11 in a second, where it gave 0.1 to 2 times the measured one, and it was far too high for a ferromagnetic iodide."}, "notes": ["These values belong to the calculated collinear order, which may well not be the real one, and another order would have others.", "The couplings are from the energies of collinear orders, with the relaxed crystal held. 16 runs were made, in cells of up to 22 atoms. The k-meshes have 36 to 80 points.", "The Curie–Weiss temperature is much rougher than an ordering temperature, and can have the wrong sign where couplings compete.", "A coupling's neighbours are the number of such pairs that an atom of its first site has, on average.", "With the same couplings, quantum spins S would have mean-field and Curie–Weiss temperatures (S + 1)/S times as large as these classical ones.", "With a U the couplings and magnons may still be too strong. Classical spins order too low, which can hide that in the temperature.", "The remaining notes are on the crystal's structure and ground state.", "In our tests on five chlorides and bromides, the gap in r²SCAN with a U was up to 1.5 eV too narrow. We have tested no fluoride, whose gap may be several eV too narrow.", "r²SCAN+U can choose the wrong magnetic order, or give one to a crystal that really has none."], "caution": "Some of these results are doubtful; see the notes after them.", "values": {"neel_temperature_K": null, "mean_field_temperature_K": 62, "curie_weiss_temperature_K": -57, "model_keeps_the_order": null, "magnon_bandwidth_meV": null, "mean_spins_with_what_they_induce_μB": {"Ni": 2.0}, "chief_couplings": [{"pair": "Ni–Ni", "distance_Å": 2.93, "neighbours": 1, "spins": "opposed", "J_meV": 0.07}, {"pair": "Ni–Ni", "distance_Å": 3.06, "neighbours": 1, "spins": "parallel", "J_meV": 0.64}, {"pair": "Ni–Ni", "distance_Å": 4.16, "neighbours": 2, "spins": "opposed", "J_meV": -7.38}, {"pair": "Ni–Ni", "distance_Å": 4.52, "neighbours": 2, "spins": "opposed", "J_meV": -0.3}, {"pair": "Ni–Ni", "distance_Å": 4.74, "neighbours": 2, "spins": "parallel", "J_meV": -0.08}, {"pair": "Ni–Ni", "distance_Å": 5.67, "neighbours": 4, "spins": "parallel", "J_meV": 0.1}, {"pair": "Ni–Ni", "distance_Å": 6.69, "neighbours": 2, "spins": "parallel", "J_meV": -0.18}]}, "structure": {"cell": {"a": 9.162, "b": 6.687, "c": 4.16, "beta": 91.95}, "sites": [["Ni", "4i", 0.3825, 0, 0.2304], ["Pd", "2a", 0, 0, 0], ["F", "4i", 0.1711, 0, 0.2784], ["F", "4i", 0.402, 0, 0.7376], ["F", "8j", 0.1042, 0.2025, 0.7701]], "relaxed_in": "r²SCAN+U (U = 2.4 eV on Ni)", "starting_structure": "a calculated one from the Alexandria database"}, "ground_state": {"method": "r²SCAN+U", "program": "dft", "energy_above_hull_meV_per_atom": 69, "magnetic_order": "antiferromagnetic"}, "notes_on_the_results": {"notes": ["They are fitted to E = −Σ J e·e over pairs of unit vectors, so a positive J favours parallel spins. There are 7 couplings, out to 6.7 Å, which take in those of longer bonds. The fit has no separate term for 2 bonds within that reach, the shortest at 6.52 Å, so their couplings are either missing or taken in by others. The fit misses the energies by 0.05 meV per spin, where those energies span 16 meV per spin.", "All of one atom's couplings add up to: Ni +15.8 meV. In such a sum each counts as positive where it favours this order. In the model, parallel spins lie 15 meV per spin above this order, with the structure held.", "Cooled in UppASD, the model ends in a spiral or canted state, 0.06 meV per spin below this order. That gain is 0.8% of the cooled state's energy. In that state the Ni–Ni pairs at 4.52 Å that are opposed in this order have a mean cosine of −0.56, and the Ni–Ni pairs at 6.69 Å that are parallel in this order have a mean cosine of −0.37. The gain is under twice what the fit misses its own energies by, so it doesn't show which state is really lower.", "In a classical Monte Carlo (UppASD) the cooled state orders at 19 K, against 62 K in mean field. Since that state isn't the collinear order that was calculated, only the mean-field figure, which is nearly the same for both, is given as a value. Its couplings of over a twentieth of the strongest join the spins only into chains. The Monte Carlo's figure then rests on what little holds the order together, and on the shape of the sample that was simulated, so it isn't given as a value. Whether and where the real crystal orders would also depend on quantum fluctuations and on the anisotropy, which is left out."]}, "run_times": {"this_property": ["r²SCAN+U single point, 8 runs (22 atoms, spin-polarised): from 8 s (36 k-points) to 13 s (48 k-points) on 16 vCPUs (AMD EPYC), summing to 81 s.", "r²SCAN+U single point, 8 runs (spin-polarised): from 14 s (11 atoms, 80 k-points) to 31 s (22 atoms, 40 k-points) on 4 vCPUs (AMD EPYC), summing to 3.1 min.", "UppASD, classical Heisenberg Monte Carlo temperature scan with the model's ground state (4 spins and 28 couplings per cell, supercells of some thousands of spins): 33 s on 16 vCPUs (Intel Xeon).", "Together these used 43 vCPU-minutes."]}}